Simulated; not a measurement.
{"formula": "CuAu4ZnAl2", "space_group": "R-3m", "property": "optical response and colour of a metal", "method": {"name": "r²SCAN", "program": "dft", "known_error": "In our tests on 21 metals, its reflectance near 633 nm missed the measured one by 4 percentage points in the median, but by 19 to 28 in copper, TiN and AuAl₂, and in an earlier test by 38 in VN."}, "notes": ["The spectrum is that of independent particles, without local fields or spin–orbit coupling. The free electrons' damping isn't calculated, but taken as 0.1 eV. The transitions between bands are smeared by 0.1 eV, and their lifetimes, which would smooth peaks and dips, are left out.", "A reflectance is a flat surface's at normal incidence, and the colour is that of its mirror reflection in daylight. They and ε are means over polarisations. The film is free-standing and has that mean ε, and the sunlight is AM1.5G. The sphere is far smaller than the wavelength, and a value for a range is a mean over photon energy.", "r²SCAN puts the filled d bands of Au too high, so any transitions from them begin too low, in a true metal by some tenths of an eV.", "The lowest plasmon is taken as the first energy at which ε₁ rises through zero with an ε₂ under 2, or under 5 if that zero is sharp. The strongest peak of energy loss can lie far higher. Over 8 eV ε₁ often grazes zero, so the plasmon can be many eV wide, and another zero could have counted. Its energy hasn't been tested against measurement."], "structure": {"cell": {"a": 4.432, "c": 21.786}, "sites": [["Cu", "3a", 0, 0, 0], ["Au", "6c", 0, 0, 0.1252], ["Au", "6c", 0, 0, 0.3755], ["Zn", "3b", 0, 0, 0.5], ["Al", "6c", 0, 0, 0.2528]], "relaxed_in": "r²SCAN", "starting_structure": "a calculated one from the Alexandria database"}, "values": {"unscreened_plasma_energy_of_free_electrons_eV": 8.8, "least_unscreened_plasma_energy_over_polarisations_eV": 8.69, "polarisation_of_plasmon_and_onset": "none, as they are those of the mean ε", "lowest_plasmon_eV": 15.64, "interband_onset_eV": null, "reflectance_percent": {"450 nm": 67, "550 nm": 67, "633 nm": 66, "650 nm": 66}, "permittivity_at_633_nm": {"ε1": -11, "ε2": 20}, "interband_ε2": {"0.5 eV": 13, "0.75 eV": 20, "1 eV": 11, "1.25 eV": 8.8, "1.5 eV": 11, "2 eV": 19, "3 eV": 11, "5 eV": 3.6}, "plasmonic_quality_−ε1/ε2_at_633_nm": 0.56, "colour_CIELAB": {"L*": 85, "a*": 0, "b*": 0, "C*": 0}, "sunlight_absorbed_by_an_opaque_piece_percent": 23, "daylight_through_a_10_nm_film_percent": 21, "width_of_hyperbolic_range_eV": 0.0, "absorption_of_a_small_sphere_in_water_um2_per_um3": {"400 to 700 nm": 14, "700 to 1350 nm": 3.5}, "mean_interband_ε2_from_800_to_2500_nm": 13}, "ground_state": {"method": "r²SCAN", "program": "dft", "energy_above_hull_meV_per_atom": 32, "magnetic_order": "none"}, "notes_on_the_results": {"notes": ["The free electrons' plasma energy is 8.80 eV (8.9 across c and 8.7 along c). The mean ε₁ first rises through zero at 6.13 eV, but with an ε₂ of 3.7 that is too damped to count as a plasmon. With such a loss a zero counts only if its width is under a fifth of its energy, and this one's width is 6.11 eV. The lowest zero that is sharp, or has little loss, is the plasmon at 15.64 eV.", "Up to 8 eV, the mean ε₂ of the transitions between bands has a local peak of 19 at 2.0 eV. It is already over 1 at 0.3 eV, the lowest energy that is looked at, so no onset is given. A clear window, in which it stays under 1 just above the plasmon, is looked for only where the plasmon lies under 5 eV.", "Between 0.5 and 5 eV, a small sphere of it in water absorbs with its most prominent peak at 4.59 eV, where its cross-section for each volume is 123 μm² per μm³ and ε is −2.8 + 3.7i. The sphere's plasmon needs ε₁ near −3.5 and a small ε₂."]}, "run_times": {"this_property": ["r²SCAN single point with independent-particle optics (8 atoms, 500 k-points, 96 bands, k·p interpolation between the k-points): 58 s on 4 vCPUs (AMD EPYC)."]}}